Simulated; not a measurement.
{"formula": "Sb5Se8", "space_group": "F-43m", "property": "electric field gradients and quadrupole couplings", "method": {"name": "r²SCAN+rVV10", "program": "dft", "known_error": "In our tests on 74 crystals, 83 quadrupole couplings of various elements lay typically 10% from the measured ones, and within 25% four times in five, though small ones can be far off."}, "notes": ["The gradients are for atoms at rest. Vzz is the tensor's principal value of largest size. A coupling is the size of eQVzz/h, for the isotope's tabulated quadrupole moment Q (Stone, IAEA, INDC(NDS)-0833, 2021). A site's number counts its element's sites in the structure's order.", "Spin–orbit coupling is left out, which can move the gradients at and beside Sb. In our tests it moved some heavy elements' by next to nothing, and Bi's in Bi₂Se₃ by over half."], "caution": "Some of these results are doubtful; see the notes after them.", "structure": {"cell": {"a": 11.732}, "sites": [["Sb", "4a", 0, 0, 0], ["Sb", "16e", 0.3839, 0.3839, 0.3839], ["Se", "16e", 0.1276, 0.1276, 0.1276], ["Se", "16e", 0.619, 0.619, 0.619]], "relaxed_in": "r²SCAN+rVV10", "starting_structure": "a calculated one from the Alexandria database"}, "values": {"sites": {"Sb1": {"Vzz_1e21_V_per_m2": 0.0}, "Sb2": {"Vzz_1e21_V_per_m2": -5.56, "asymmetry": 0.0, "Vzz_axis": "along ⟨111⟩", "isotope": "121Sb", "quadrupole_coupling_size_MHz": 73.0, "highest_NQR_line_MHz": 21.9}, "Se1": {"Vzz_1e21_V_per_m2": 29.9, "asymmetry": 0.0}, "Se2": {"Vzz_1e21_V_per_m2": -1.24, "asymmetry": 0.0}}}, "ground_state": {"method": "r²SCAN+rVV10", "program": "dft", "energy_above_hull_meV_per_atom": 93, "magnetic_order": "none"}, "notes_on_the_results": {"notes": ["By Löwdin's projections, Sb2's p orbital along the axis of Vzz holds 0.86 electrons, and the two across it 0.79 each on average. These counts move charge from anions to cations, so they compare only between sites with like neighbours, and to about 0.03 electron. In our tests an imbalance of under 0.2 electron followed the gradient poorly.", "At Se1 and Se2, a coarser mesh of k-points may change the gradient by up to a quarter, or by 0.04 × 10²¹ V/m² where it is small."]}, "run_times": {"this_property": ["r²SCAN+rVV10 single point with electric field gradients (13 atoms, 8×8×8 k-mesh): 23 s on 16 vCPUs (AMD EPYC).", "r²SCAN+rVV10 single point with electric field gradients (13 atoms, 6×6×6 k-mesh): 27 s on 4 vCPUs (AMD EPYC).", "r²SCAN+rVV10 single point (13 atoms, 6×6×6 k-mesh): 51 s on 4 vCPUs (AMD EPYC).", "Together these used 11 vCPU-minutes."]}}